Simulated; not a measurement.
{"material": "Fddd TiSi₂(010) on R-3m LiPb(10-11)", "family": "joints between two conductors", "design": {"substrate": "LiPb", "film": "TiSi2", "fit": 1}, "method": "One abrupt interface between two stoichiometric slabs in vacuum, at 0 K, with the film strained to the substrate. Indices are on the axes of each space group's standard setting. Each crystal was relaxed beforehand in r²SCAN+rVV10 in VASP. The learned potential PET-MAD ranked its faces and endings, and with D3 chose the arrangement, and but for magnetic metals and some other magnets set the film's thinning and inner displacements and each slab's far face, which DFT holds as they are. r²SCAN+rVV10 in our DFT code (PAW, 480 eV, dipole correction) relaxed up to 6 Å on each side of the interface, and the same atoms of each slab alone, for up to three pairs of endings. The values are those of the pair with the highest work of separation less the cost of its two cuts, which is the potential's less what the bare slabs gain in DFT.", "check_against_measurements": {"summary": "The works were compared with published values for 30 pairs. The 6 pairs of solid elements, whose values rest on estimated surface energies, were 0.27 J/m² off (root mean square), but the 24 of a metal on a carbide, nitride or boride, mostly measured as liquid drops and then raised by 28% (the median by which the solid metals' calculated surface energies exceed their liquids' measured surface tensions), were 1.3 J/m² too high on average, and their differences hardly beat predicting none (1.15 against 1.26 J/m²). The work functions of 41 faces, nearly all of elements, were 0.31 eV off, and 0.11 eV too low on average. Works between other compounds, and the distance, are unchecked. About a fifth of the library was added after this comparison: most of its magnets, ordered alloys and semimetals, every crystal of over 24 atoms, and those with Pr, Nd or a noble gas.", "properties": {"work of separation": {"bar": "missed, with an error in a change of 1.18 J/m², against a bar of 0.45 and 1.44 for predicting no change", "least_change_taken_as_resolved": "1.45 J/m²"}, "contact potential": {"bar": "missed, with an error in a change of 0.41 eV, against a bar of 0.30 and 0.82 for predicting no change", "least_change_taken_as_resolved": "0.45 eV"}}}, "warnings": ["Nothing tests how far the two crystals would react in time, or whether this interface could be grown. Other faces, endings or oxygen contents can give very different values."], "substrate": {"formula": "LiPb", "space_group": "R-3m", "lattice_lengths_A": [4.973, 4.973, 6.115], "face": "(10-11)", "cells_in_the_ending": 1, "outer_planes_before_relaxing": "Pb, Li at 1.8 Å", "on_the_relaxed_bare_face": "each element's outermost atom lies at a depth of 0.0 Å for Pb and 1.7 Å for Li", "bare_work_function_eV": 4.08}, "film": {"formula": "TiSi2", "space_group": "Fddd", "lattice_lengths_A": [4.777, 8.226, 8.508], "face": "(010)", "cells_in_the_ending": 1, "outer_planes_before_relaxing": "Si, Ti at 0.7 Å, Si at 1.4 Å, Si at 2.1 Å", "on_the_relaxed_bare_face": "each element's outermost atom lies at a depth of 0.0 Å for Si and 0.6 Å for Ti", "note": "The lattice lengths are the unstrained crystal's, and the bare levels the strained film's.", "bare_work_function_eV": 4.65}, "fit": "3 cells of TiSi₂(010) on 5 of LiPb(10-11), with [10-1] along [1-210], in 62.0 Å² and 94 atoms; the film is strained by +2.5% and −0.8% in the plane and +0.0% along its normal", "values": {"work_of_separation_J_per_m2": 1.4, "shortest_distance_across_A": 2.74, "contact_potential_eV": 0.56}, "standard_errors": {"work_of_separation_J_per_m2": 0.02, "contact_potential_eV": 0.62, "shortest_distance_across_A": 0.08}, "definitions": {"work_of_separation_J_per_m2": "The energy to part the interface into two relaxed slabs, with the film still strained.", "shortest_distance_across_A": "The shortest distance between an atom of the substrate and one of the film.", "contact_potential_eV": "The film's work function less the substrate's, on the bare faces that join.", "standard_errors": "Rough allowances for tied endings, a field in a slab, charge in r²SCAN's bands or a semimetal's gap on the k-mesh. They aren't statistical, and leave out the method's own error."}, "search": ["the learned potential PET-MAD, with D3's dispersion, relaxed 32 placings of 2 pairs of endings, and has a work of separation of 1.44 J/m² for this one", "LiPb ends, before relaxing and in one cell of its face, in Pb, Li at 1.8 Å", "TiSi₂ ends, before relaxing and in one cell of its face, in Si, Ti at 0.7 Å, Si at 1.4 Å, Si at 2.1 Å"], "other_endings": ["in the same DFT with LiPb ending in Li, Pb at 1.8 Å, which ranks 0.04 J/m² behind: contact potential +1.81 eV and work of separation 1.35 J/m², with a bare work function of 2.84 eV for LiPb and Si–Li nearest across (its joined cell's furthest atom, of Li, moved 1.25 Å; less sure, for a rearranged joined cell)", "another pair of endings ties with the first, in this ranking or in the potential's alone, so its values could have come first"], "bonding": "shortest distance across 2.74 Å (Si–Pb, the film's atom first); contacts within 1.17 times their covalent radii and 0.7 Å of both atoms' shortest: Si–Pb 9.7 per nm² at 2.74–2.94 Å, Ti–Pb 9.7 per nm² at 2.95–3.38 Å", "structure": {"cell_A": [[-3.512, 3.521, 0.0], [-10.582, -7.042, 0.0], [0.0, 0.0, 38.4]], "symbols": "Li Pb Li Pb Li Pb Li Pb Li Pb Li Pb Li Pb Li Pb Li Pb Li Pb Li Pb Li Pb Li Pb Li Pb Li Pb Li Pb Li Pb Li Pb Li Pb Li Pb Si Ti Si Si Ti Si Si Ti Si Si Ti Si Si Ti Si Si Ti Si Si Ti Si Si Ti Si Si Ti Si Si Ti Si Si Ti Si Si Ti Si Si Ti Si Si Ti Si Si Ti Si Si Ti Si Si Ti Si Si Ti Si", "substrate_atoms": 40, "positions_from_the_learned_potential_A": [[-10.55, -3.49, 6.51], [-8.78, -1.73, 7.99], [-10.54, -3.49, 9.73], [-8.78, -1.74, 11.46], [-10.55, -3.5, 13.22], [-8.85, -1.8, 15.01], [-10.72, -3.39, 16.96], [-8.21, -1.66, 19.12], [-7.02, -3.49, 6.51], [-5.26, -1.73, 7.99], [-7.02, -3.49, 9.73], [-5.26, -1.74, 11.46], [-7.03, -3.5, 13.22], [-5.25, -1.83, 14.87], [-7.03, -3.51, 16.74], [-5.05, -1.82, 18.33], [-7.01, 0.03, 6.51], [-5.25, 1.79, 7.99], [-7.01, 0.03, 9.73], [-5.25, 1.78, 11.46], [-7.02, 0.02, 13.22], [-5.26, 1.83, 14.93], [-6.95, -0.16, 16.57], [-5.46, 1.6, 18.45], [-3.49, 0.03, 6.51], [-12.31, -5.25, 7.99], [-3.49, 0.03, 9.73], [-12.31, -5.26, 11.46], [-3.5, 0.02, 13.22], [-12.31, -5.18, 14.99], [-3.52, 0.11, 16.63], [-2.33, 2.25, 18.99], [-10.55, -7.01, 6.51], [-8.79, -5.25, 7.99], [-10.55, -7.01, 9.73], [-8.79, -5.26, 11.46], [-10.56, -7.02, 13.22], [-8.84, -5.21, 15.01], [-10.65, -6.94, 16.69], [-8.97, -5.15, 18.75], [-3.94, 1.85, 31.89], [-11.16, -6.14, 31.25], [-12.85, -4.29, 30.48], [-2.94, 0.37, 30.09], [-4.69, 2.13, 29.31], [-11.14, -6.1, 28.5], [-12.91, -4.34, 27.98], [-2.93, 0.36, 27.23], [-4.68, 2.12, 26.57], [-11.16, -6.09, 25.9], [-12.91, -4.34, 25.22], [-2.92, 0.36, 24.45], [-4.67, 2.12, 23.94], [-11.15, -6.09, 23.18], [-3.51, -1.98, 22.33], [-2.89, 0.36, 21.88], [-4.63, 2.12, 21.22], [-11.05, -6.14, 20.57], [-5.13, -2.84, 31.89], [-5.28, -0.27, 31.25], [-3.45, -1.94, 30.48], [-7.63, -0.81, 30.09], [-5.88, -2.57, 29.31], [-5.26, -0.23, 28.5], [-3.52, -1.99, 27.98], [-7.62, -0.81, 27.23], [-5.87, -2.57, 26.57], [-5.27, -0.22, 25.9], [-3.52, -1.98, 25.21], [-7.63, -0.81, 24.47], [-5.87, -2.57, 23.93], [-5.28, -0.22, 23.2], [-8.24, -3.12, 22.4], [-7.63, -0.79, 21.9], [-5.88, -2.55, 21.19], [-5.08, -0.25, 20.66], [-9.83, -4.02, 31.89], [-9.98, -1.45, 31.25], [-8.15, -3.11, 30.48], [-8.82, -5.5, 30.09], [-10.58, -3.74, 29.31], [-9.95, -1.4, 28.5], [-8.22, -3.16, 27.98], [-8.81, -5.51, 27.23], [-10.56, -3.75, 26.57], [-9.97, -1.4, 25.9], [-8.22, -3.16, 25.22], [-8.81, -5.51, 24.5], [-10.57, -3.74, 23.93], [-9.98, -1.39, 23.18], [-12.9, -4.34, 22.36], [-8.86, -5.51, 22.05], [-10.56, -3.71, 21.14], [-10.48, -1.18, 20.62]], "relaxed_positions_A": [[-10.55, -3.49, 6.51], [-8.78, -1.73, 7.99], [-10.54, -3.49, 9.73], [-8.78, -1.74, 11.46], [-10.55, -3.5, 13.22], [-8.84, -1.78, 14.95], [-10.62, -3.45, 16.87], [-8.2, -2.06, 19.1], [-7.02, -3.49, 6.51], [-5.26, -1.73, 7.99], [-7.02, -3.49, 9.73], [-5.26, -1.74, 11.46], [-7.03, -3.5, 13.22], [-5.25, -1.77, 14.87], [-7.05, -3.53, 16.65], [-5.09, -1.83, 18.37], [-7.01, 0.03, 6.51], [-5.25, 1.79, 7.99], [-7.01, 0.03, 9.73], [-5.25, 1.78, 11.46], [-7.02, 0.02, 13.22], [-5.27, 1.78, 14.93], [-7.0, -0.16, 16.59], [-5.48, 1.57, 18.5], [-3.49, 0.03, 6.51], [-12.31, -5.25, 7.99], [-3.49, 0.03, 9.73], [-12.31, -5.26, 11.46], [-3.5, 0.02, 13.22], [-12.3, -5.24, 14.96], [-3.49, 0.11, 16.66], [-2.35, 2.23, 19.02], [-10.55, -7.01, 6.51], [-8.79, -5.25, 7.99], [-10.55, -7.01, 9.73], [-8.79, -5.26, 11.46], [-10.56, -7.02, 13.22], [-8.82, -5.25, 14.95], [-10.62, -7.0, 16.65], [-8.92, -5.25, 18.76], [-3.95, 1.89, 31.95], [-11.17, -6.1, 31.31], [-12.86, -4.25, 30.54], [-2.95, 0.4, 30.15], [-4.7, 2.17, 29.37], [-11.15, -6.06, 28.57], [-12.92, -4.3, 28.04], [-2.94, 0.4, 27.29], [-4.69, 2.16, 26.63], [-11.17, -6.06, 25.96], [-12.92, -4.29, 25.25], [-2.93, 0.41, 24.49], [-4.68, 2.17, 23.98], [-11.15, -6.05, 23.2], [-3.53, -1.93, 22.44], [-2.88, 0.4, 21.85], [-4.66, 2.14, 21.28], [-11.05, -6.14, 20.57], [-5.14, -2.81, 31.95], [-5.29, -0.23, 31.31], [-3.46, -1.9, 30.54], [-7.64, -0.77, 30.15], [-5.89, -2.53, 29.37], [-5.27, -0.19, 28.57], [-3.53, -1.95, 28.04], [-7.63, -0.78, 27.29], [-5.88, -2.53, 26.63], [-5.28, -0.19, 25.96], [-3.53, -1.94, 25.25], [-7.65, -0.77, 24.49], [-5.88, -2.52, 23.96], [-5.31, -0.17, 23.21], [-8.23, -3.1, 22.45], [-7.63, -0.75, 21.84], [-5.89, -2.52, 21.25], [-4.98, -0.26, 20.66], [-9.84, -3.98, 31.95], [-9.99, -1.41, 31.31], [-8.16, -3.07, 30.54], [-8.83, -5.46, 30.15], [-10.59, -3.7, 29.37], [-9.96, -1.37, 28.57], [-8.23, -3.13, 28.04], [-8.82, -5.47, 27.29], [-10.57, -3.71, 26.63], [-9.98, -1.36, 25.96], [-8.23, -3.11, 25.25], [-8.82, -5.46, 24.52], [-10.58, -3.7, 23.95], [-9.98, -1.35, 23.2], [-12.9, -4.3, 22.43], [-8.84, -5.46, 21.98], [-10.57, -3.7, 21.17], [-10.33, -1.2, 20.6]], "largest_force_eV_per_A": 0.028}, "run_times": ["structure search with the learned potential PET-MAD and D3 (94 atoms): 137 s on 16 vCPUs (AMD EPYC).", "r²SCAN+rVV10 relaxation of a slab in our DFT code, 5 runs (40 to 94 atoms): 26 to 234 s each on 16 vCPUs (AMD EPYC, Intel Xeon).", "r²SCAN+rVV10 single point of a slab in our DFT code, 5 runs (40 to 94 atoms): 50 to 450 s each on 16 vCPUs (Intel Xeon)."]}